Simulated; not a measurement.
{"formula": "Mn2InTaO6", "space_group": "R3", "property": "magnetic ground state among collinear orders", "method": {"name": "r²SCAN+U (U = 1.7 eV on Mn)", "program": "dft", "known_error": "On oxides and halides with a U in our tests, it told rightly whether a magnet has a net moment or is an antiferromagnet in 158 of 184, missed measured ordered moments by 0.3 μB on average, and gave an order to 10 of 11 that really have none. Its competing phases and elements may have used any of our builds. Put on one zero, their energies agreed within 0.13 meV per atom in nine of ten, but about one magnetic run in fifty ended in another state."}, "notes": ["The moments are spins alone, and a site's is that within a sphere whose radius is about 0.4 of its atom's shortest bond.", "A label such as Mn1 counts that element's sites, in the structure's order.", "The values with spin–orbit coupling rest on a further run, with no atom moved and the spins started along c. All the others leave it out.", "In our tests on oxides of divalent Mn or Ni, the gap in r²SCAN with a U was mostly too narrow, by up to 1.8 eV."], "caution": "Some of these results are doubtful; see the notes after them.", "values": {"magnetic_order": "ferrimagnetic", "kind_of_order_is_decided_in_this_method": true, "net_moment_μB_per_formula_unit": 0.0, "site_moments_μB": {"Mn1": 4.21, "Mn2": -4.14}, "with_spin_orbit": {"sizes_of_spin_moments_μB": {"Mn": 4.17}}, "without_it_on_the_same_k_points": {"sizes_of_spin_moments_μB": {"Mn": 4.17}}, "list_of_orders": [{"order": "the ground state's order (spins opposed in all of the Mn1–Mn2 pairs at 3.88 Å and all at 3.94 Å)", "energy_meV_per_magnetic_atom": -21}, {"order": "spins opposed in 2/3 of the Mn1–Mn2 pairs at 3.88 Å and 2/3 at 3.94 Å", "energy_meV_per_magnetic_atom": -16.9}, {"order": "spins opposed in all of the Mn1–Mn2 pairs at 3.88 Å and none at 3.94 Å", "energy_meV_per_magnetic_atom": -15.4}, {"order": "spins opposed in 2/3 of the Mn1–Mn2 pairs at 3.88 Å and 1/3 at 3.94 Å", "energy_meV_per_magnetic_atom": -13.3}, {"order": "parallel spins", "energy_meV_per_magnetic_atom": 0}]}, "structure": {"cell": {"a": 5.389, "c": 14.215}, "sites": [["Mn", "3a", 0, 0, 0], ["Mn", "3a", 0, 0, 0.4966], ["In", "3a", 0, 0, 0.7178], ["Ta", "3a", 0, 0, 0.2148], ["O", "9b", 0.0001, 0.3727, 0.9484], ["O", "9b", 0.0539, 0.6829, 0.7868]], "relaxed_in": "r²SCAN+U (U = 1.7 eV on Mn)", "starting_structure": "a calculated one from the Alexandria database"}, "ground_state": {"method": "r²SCAN+U", "program": "dft", "energy_above_hull_meV_per_atom": 21}, "notes_on_the_results": {"notes": ["By their coarse meshes of k-points, the list's energies can be several meV off.", "Spins are opposed in all of the Mn1–Mn2 pairs at 3.88 Å and in all at 3.94 Å.", "This is the lowest state found from eight collinear starts. The list's distances and energies, per Mn, are from rougher runs with fewer k-points, on the structure relaxed from parallel spins. With the full k-points, and relaxed only where that promised a gain, this state lies 21 meV per Mn below parallel spins. Relaxing this order promised next to no gain, so its structure is the one to which the parallel start relaxed. The list leaves out further states, from −12.1 up."]}}